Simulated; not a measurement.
{"formula": "TiRhSn", "space_group": "P-62m", "property": "electric field gradients and quadrupole couplings", "method": {"name": "r²SCAN", "program": "dft", "known_error": "In our tests on 74 crystals, none a known magnet or with a U, 83 quadrupole couplings lay typically 10% from the measured ones, but small ones can be far off, and in four salts with nearly degenerate d orbitals Fe's Mössbauer splittings were mostly 1.6 to 3 times too large."}, "notes": ["The gradients are for atoms at rest. Vzz is the tensor's principal value of largest size. A coupling is the size of eQVzz/h, for the isotope's tabulated quadrupole moment Q (Stone, IAEA, INDC(NDS)-0833, 2021). A site's number counts its element's sites in the structure's order.", "Spin–orbit coupling is left out, which can move the gradients at and beside Sn. In our tests it moved some heavy elements' by next to nothing, and Bi's in Bi₂Se₃ by over half.", "The remaining notes are on the crystal's structure and ground state.", "r²SCAN puts grey tin, the reference for Sn, about 0.1 eV per atom too far below white tin, the metal (against the real difference in Mehl et al., arXiv:2010.07168). So a metal's formation energy can be about 0.1 eV too high for each Sn atom, as our fit to measured intermetallics also finds, with a wide scatter. That changes its energy above the hull only where elemental Sn is a competing phase."], "caution": "Some of these results are doubtful; see the notes after them.", "structure": {"cell": {"a": 7.497, "c": 3.145}, "sites": [["Ti", "3f", 0.3796, 0, 0], ["Rh", "1a", 0, 0, 0], ["Rh", "2d", "1/3", "2/3", 0.5], ["Sn", "3g", 0.7121, 0, 0.5]], "relaxed_in": "r²SCAN", "starting_structure": "a calculated one from the Alexandria database"}, "values": {"sites": {"Ti": {"Vzz_1e21_V_per_m2": 2.42, "asymmetry": 0.78, "Vzz_axis": "at right angles to c (towards a neighbouring Rh)", "isotope": "49Ti", "quadrupole_coupling_size_MHz": 14.5, "highest_NQR_line_MHz": 2.9}, "Rh1": {"Vzz_1e21_V_per_m2": 2.52, "asymmetry": 0.4}, "Rh2": {"Vzz_1e21_V_per_m2": 5.29, "asymmetry": 0.18}, "Sn": {"Vzz_1e21_V_per_m2": 13.4, "asymmetry": 0.14}}}, "ground_state": {"method": "r²SCAN", "program": "dft", "energy_above_hull_meV_per_atom": 81, "magnetic_order": "ferrimagnetic", "kind_of_order_is_decided_in_this_method": false}, "notes_on_the_results": {"notes": ["At Rh1, Rh2 and Sn, a coarser mesh of k-points may change the gradient by up to a quarter, or by 0.04 × 10²¹ V/m² where it is small.", "The gradients are those of the magnetic state, whose order, uneven filling of the orbitals or slight distortion can give a site a gradient or an asymmetry that the structure's symmetry forbids. Where it makes a site's atoms differ, the largest is given. Vzz runs from +2.10 to +2.42 at Ti. An NQR line leaves out the hyperfine field of that order, which would split it.", "The remaining notes are on the crystal's structure and ground state.", "Another structure of this formula, one from Alexandria in space group Cm, lies 73 meV per atom below the crystal.", "The magnetic order is undecided, since the lowest states are too close to rank with confidence. DFT often gives a metal weak moments that the real one lacks, so this one's may not be real.", "In its magnetic order, a distortion shifts atoms by up to 0.02 Å, which is averaged out in the structure that is given."]}, "run_times": {"this_property": ["r²SCAN single point with electric field gradients, 2 runs (9 atoms, spin-polarised): 2.1 min (1,200 k-points) and 6.3 min (2,688 k-points) on 16 vCPUs (Intel Xeon)."]}}